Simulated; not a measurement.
{"formula": "DyCu2Ge2", "space_group": "I4/mmm", "property": "relaxed structure and formation energy", "method": {"name": "r²SCAN", "program": "our DFT code", "known_error": "On compounds of trivalent lanthanides with 4f in the core in our tests, it missed measured volumes by 1.5% and five formation enthalpies by 0.1 eV per atom on average. Its competing phases and elements may have used one too. Put on one zero, their energies agreed within 0.13 meV per atom in nine of ten, but about one magnetic run in fifty ended in another state."}, "notes": ["A learned potential took the relaxation's first steps, and DFT finished it. No distortion of lower symmetry was looked for, except any that an order of spins or orbitals brings, so the crystal may be unstable against one.", "The hull is built from a list of measured and predicted phases of these elements, in the same method. Most of those were relaxed by a learned potential and then loosely by DFT, which in a few left the potential's cell as it was.", "The states at the Fermi level are averaged over about 0.1 eV.", "The formation energy is relative to hcp Dy (taken without spin, though weak 5d moments would lower it by about 20 meV per atom), fcc Cu and diamond Ge.", "Our list of phases has no other structure of this formula, so none was compared.", "Dy is calculated as trivalent, with its 4f electrons held in the core, so their moment and levels are left out. Its PAW file is pslibrary's, regenerated with an added f projector that was set by agreement with VASP.", "Holding 4f in the core leaves false steps in formation energy from one lanthanide to the next. The energy above the hull mostly cancels these steps. A frozen 4f shell overstates the lanthanides' contraction. In our r²SCAN tests against measured cells, insulators' volumes were typically 2% too large with Pr or Nd and 1 to 2% too small with Dy to Tm, against 0.5% too large with Y, La or Lu."], "values": {"formation_energy_eV_per_atom": -0.557, "energy_above_hull_meV_per_atom": 0, "band_gap_eV": 0.0, "states_at_fermi_level_per_eV_per_atom": 0.22, "unenhanced_sommerfeld_coefficient_mJ_per_K2_per_mol_of_atoms": 0.51, "density_g_per_cm3": 8.72, "volume_Å3_per_atom": 16.57, "magnetic_order_without_4f_moments": "none", "dimensions_of_bonding": 3, "is_polar": false, "nearest_neighbours_Å": {"Cu–Ge": 2.42, "Dy–Ge": 3.1}, "neighbours": {"Dy": "8 Ge at 3.10 Å and 8 Cu at 3.26 Å", "Cu": "4 Ge at 2.42 Å, 4 Cu at 2.84 Å and 4 Dy at 3.26 Å", "Ge": "4 Cu at 2.42 Å, 1 Ge at 2.44 Å and 4 Dy at 3.10 Å"}, "lowest_mixture_of_other_formulas": [{"formula": "Dy3Cu4Ge4", "space_group": "Immm", "share_of_atoms": 0.733, "formation_energy_eV_per_atom": -0.702, "structure_is_from": "the Materials Project"}, {"formula": "Cu", "share_of_atoms": 0.133}, {"formula": "Ge", "share_of_atoms": 0.133}], "energy_above_that_mixture_meV_per_atom": -42}, "structure": {"cell": {"a": 4.023, "c": 10.241}, "sites": [["Dy", "2a", 0, 0, 0], ["Cu", "4d", 0, 0.5, 0.25], ["Ge", "4e", 0, 0, 0.3807]], "relaxed_in": "r²SCAN", "before_relaxation": {"source": "a calculated one from the Materials Project", "space_group": "I4/mmm", "cell": {"a": 4.018, "c": 10.261}, "sites": [["Dy", "2a", 0, 0, 0], ["Cu", "4d", 0, 0.5, 0.25], ["Ge", "4e", 0, 0, 0.3809]]}}, "notes_on_the_results": {"notes": ["The relaxed crystal is itself among the listed phases, one from the Materials Project, and the Materials Project or the COD lists a sample in its space group.", "No lower state came from starting with parallel spins."]}, "run_times": {"relaxation_and_ground_state": ["The learned potential PET-OMat, first guess at the structure, which DFT may not use (5 atoms): 9 s on 4 vCPUs (AMD EPYC).", "Our DFT code, r²SCAN single point, 5 runs (5 atoms): from 6 s (128 k-points, spin-polarised) to 18 s (400 k-points, spin-polarised, light settings) on 4 vCPUs, summing to 44 s.", "Our DFT code, r²SCAN relaxation (5 atoms, 512 k-points, 5 steps): 9 s on 4 vCPUs (AMD EPYC).", "Our DFT code, r²SCAN single point with band energies (5 atoms, 512 k-points, bands at 284 k-points): 18 s on 4 vCPUs (AMD EPYC).", "Together these used 5.3 vCPU-minutes."]}}